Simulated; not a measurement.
{"material": "amorphous Sn₆₇Zn₃₃ oxide", "family": "amorphous oxide semiconductors", "design": {"base": "Sn", "second": "Zn", "second_percent": 33, "third": null, "third_percent": 0, "fourth": null, "fourth_percent": 0}, "nominal_atomic_percent": {"O": 62.55, "Sn": 25.09, "Zn": 12.36}, "method": "One cell of this glass, which learned potentials quenched from the melt and DFT then relaxed. One cell's values scatter about the glass's. Springs kept the hot anions from pairing. So fast a quench leaves more disorder than a real glass has, and the composition may really crystallise or unmix. VASP then calculated the cells in r²SCAN+rVV10 at one k-point, without spin. A cell counts as relaxed if no force is over 0.15 eV/Å. A learned potential proposes how the ions follow a strain or a field, and directions in which it slides are pinned. That can leave one cell's modulus a fifth too high. The moduli are Voigt's averages, an upper bound. Neighbours are counted within 1.32 times the cation's usual distance to its three nearest anions, and their means are over the cations. The mean bond length averages each kind of bond's median. The formation energy is from the elements' crystals and molecules, whose runs had their own cutoff and k-meshes, with no correction. The electrons' responses are plain r²SCAN's. ε∞ is from our DFT code, by perturbation theory on a 3×3×3 mesh, with the cells as VASP had relaxed them. The ions' part of κ is VASP's, with Born charges from a finite field at one k-point. The spectrum is VASP's, of independent electrons on a 3×3×3 mesh, with the empty bands raised by HSE06's shift. Tauc's line is fitted where α is 30,000 to 200,000 per cm, and no gap is given where it ends well below the cells' lowest transitions. The index is at 633 nm, from our DFT code's ε∞, with that spectrum's dispersion.", "check_against_measurements": {"summary": "Against measurements on dense films and bulk glasses of oxides and oxynitrides, this method's mean error, and its root-mean-square error in a change, were: density 1% low and 5% (45 cases); Young's modulus 18% low and 21% (29 cases); index 1% high and 3% (34 cases); dielectric constant κ 3% low and 37% (76 cases); Tauc gap 13% low and 23% (31 cases, and 1 with no value). Over amorphous materials of all sorts, they were 1% high and 2% for 50 bond lengths, and 1% high and 13% for 53 coordination numbers. No formation energy or thermal conductivity was compared. Those cases had ε∞ from VASP's finite field at one k-point, so the index and κ with our DFT code's ε∞ haven't been compared with measurements.", "properties": {"density": {"bar": "met", "least_change_taken_as_resolved": "12%"}, "Young's modulus": {"bar": "missed, with an error in a change of 21% (23% among films), against a bar of 11% and 64% for predicting no change", "least_change_taken_as_resolved": "26%"}, "refractive index": {"bar": "missed, with an error in a change of 4.1% among films, against a bar of 3.5% and 19% for predicting no change", "least_change_taken_as_resolved": "7%"}, "dielectric constant κ": {"bar": "missed, with an error in a change of 37% (45% among films), against a bar of 15% and 90% for predicting no change", "least_change_taken_as_resolved": "57%"}, "mean bond length": {"bar": "missed, with an error in a change of 2.7% among films, against a bar of 2% and 22% for predicting no change", "least_change_taken_as_resolved": "4%"}, "mean coordination number": {"bar": "missed, with an error in a change of 13% (15% among films), against a bar of 10% and 69% for predicting no change", "least_change_taken_as_resolved": "17%"}}}, "atoms_in_the_cell": {"O": 63, "Sn": 25, "Zn": 13}, "density_g_per_cm3": 6.432, "youngs_modulus_gpa": 125.905, "mean_coordination": 5.289, "mean_bond_length_angstrom": 2.044, "formation_energy_ev_per_atom": -1.713, "static_dielectric_constant": 15.264, "refractive_index": 2.155, "bulk_modulus_gpa": 119.632, "shear_modulus_gpa": 47.526, "electronic_dielectric_constant": 4.385, "hse06_gap_between_levels_at_gamma_ev": 2.24, "failures": [], "structure_from_the_learned_potential": {"cubic_cell_side_angstrom": 10.768, "positions_angstrom": {"O": [[1.865, 2.717, 7.891], [8.729, 1.278, 2.703], [4.087, 8.851, 3.29], [1.014, 4.895, 2.301], [6.863, 6.055, 7.533], [7.303, 2.892, 5.218], [4.258, 8.938, 10.439], [9.718, 6.993, 2.191], [7.413, 8.68, 8.885], [3.469, 5.336, 6.883], [4.602, 2.531, 9.312], [5.979, 6.018, 10.491], [4.385, 2.809, 6.604], [9.43, 8.741, 5.502], [4.162, 3.876, 1.179], [3.185, 5.236, 9.681], [4.693, 7.575, 8.257], [0.678, 6.28, 0.317], [8.126, 6.251, 5.0], [6.286, 10.744, 2.562], [10.246, 0.66, 10.493], [7.333, 0.328, 10.294], [10.324, 10.133, 2.174], [6.022, 7.297, 3.171], [0.937, 10.503, 8.386], [1.86, 9.167, 0.533], [3.418, 6.605, 1.185], [6.362, 2.804, 2.425], [5.159, 0.234, 4.843], [5.621, 5.157, 5.373], [9.764, 3.221, 0.71], [4.086, 10.322, 8.189], [7.109, 3.029, 10.622], [0.788, 2.179, 2.91], [0.772, 6.039, 5.419], [9.961, 8.487, 10.435], [7.984, 8.87, 3.26], [7.919, 0.089, 5.229], [10.186, 2.852, 8.709], [7.606, 3.13, 7.864], [1.917, 7.726, 8.822], [2.695, 0.253, 5.897], [7.655, 5.336, 1.766], [2.403, 0.714, 10.211], [4.192, 0.882, 1.457], [0.88, 5.494, 7.984], [9.74, 7.651, 7.821], [2.384, 10.701, 3.271], [0.231, 0.06, 4.929], [1.571, 3.383, 5.305], [3.573, 7.659, 5.659], [3.577, 2.504, 3.943], [1.289, 8.546, 6.156], [9.393, 4.941, 6.738], [6.269, 8.53, 5.835], [9.971, 2.306, 5.991], [9.047, 10.671, 7.712], [3.287, 5.428, 3.803], [1.365, 8.062, 3.201], [1.762, 3.078, 0.102], [9.076, 5.629, 10.028], [6.403, 0.739, 7.459], [9.394, 4.42, 3.323]], "Sn": [[2.47, 9.196, 4.621], [4.21, 6.915, 10.091], [6.046, 9.278, 3.932], [8.862, 10.007, 9.616], [5.055, 1.43, 3.191], [7.416, 4.56, 6.321], [10.701, 6.781, 9.297], [9.827, 5.092, 1.382], [4.505, 0.817, 6.689], [0.864, 1.607, 9.247], [3.567, 2.171, 0.15], [9.788, 6.831, 6.002], [7.913, 6.828, 3.121], [8.183, 1.566, 6.587], [3.774, 4.126, 5.204], [0.315, 8.395, 1.462], [6.122, 4.348, 0.919], [5.287, 6.867, 6.49], [0.248, 3.695, 7.038], [2.515, 9.628, 9.36], [10.358, 1.446, 1.553], [2.325, 4.951, 0.746], [9.326, 10.234, 3.964], [1.752, 1.397, 4.496], [2.11, 6.85, 6.924]], "Zn": [[8.09, 3.027, 3.468], [5.621, 9.414, 8.977], [7.854, 9.289, 6.716], [7.269, 1.109, 1.267], [8.717, 3.625, 9.636], [6.431, 1.901, 9.101], [0.297, 3.828, 3.894], [3.322, 9.838, 1.662], [1.534, 6.229, 3.646], [4.208, 6.861, 2.941], [0.059, 9.977, 6.732], [7.477, 6.684, 9.286], [3.484, 3.813, 8.271]]}}, "structure_relaxed_by_dft": {"cubic_cell_side_angstrom": 10.76, "positions_angstrom": {"O": [[1.864, 2.705, 7.887], [8.721, 1.279, 2.695], [4.09, 8.843, 3.287], [1.006, 4.891, 2.305], [6.863, 6.049, 7.527], [7.292, 2.885, 5.219], [4.269, 8.928, 10.449], [9.716, 6.994, 2.194], [7.423, 8.668, 8.871], [3.466, 5.336, 6.873], [4.598, 2.525, 9.307], [5.967, 5.996, 10.479], [4.393, 2.81, 6.601], [9.419, 8.731, 5.484], [4.148, 3.873, 1.185], [3.171, 5.228, 9.671], [4.713, 7.57, 8.258], [0.684, 6.28, 0.319], [8.121, 6.235, 4.987], [6.277, 10.74, 2.548], [10.224, 0.661, 10.483], [7.319, 0.314, 10.275], [10.331, 10.133, 2.171], [6.022, 7.29, 3.179], [0.928, 10.479, 8.385], [1.86, 9.164, 0.53], [3.412, 6.602, 1.184], [6.339, 2.829, 2.452], [5.157, 0.235, 4.847], [5.62, 5.147, 5.363], [9.753, 3.222, 0.707], [4.082, 10.309, 8.191], [7.099, 3.012, 10.637], [0.79, 2.182, 2.909], [0.766, 6.029, 5.41], [9.957, 8.48, 10.425], [7.98, 8.873, 3.24], [7.911, 0.094, 5.213], [10.168, 2.836, 8.695], [7.589, 3.127, 7.863], [1.928, 7.715, 8.816], [2.693, 0.255, 5.904], [7.649, 5.356, 1.748], [2.403, 0.713, 10.198], [4.188, 0.885, 1.452], [0.876, 5.489, 7.978], [9.759, 7.657, 7.807], [2.414, 10.711, 3.274], [0.234, 0.059, 4.925], [1.57, 3.385, 5.309], [3.576, 7.664, 5.661], [3.571, 2.504, 3.949], [1.288, 8.542, 6.139], [9.383, 4.94, 6.744], [6.269, 8.519, 5.823], [9.961, 2.312, 5.979], [9.049, 10.674, 7.702], [3.286, 5.425, 3.795], [1.365, 8.069, 3.202], [1.741, 3.07, 0.111], [9.073, 5.621, 10.019], [6.402, 0.719, 7.454], [9.377, 4.412, 3.318]], "Sn": [[2.477, 9.197, 4.614], [4.202, 6.905, 10.081], [6.045, 9.281, 3.927], [8.861, 9.996, 9.603], [5.044, 1.428, 3.192], [7.411, 4.554, 6.318], [10.694, 6.772, 9.293], [9.814, 5.091, 1.383], [4.501, 0.816, 6.695], [0.857, 1.592, 9.233], [3.553, 2.172, 0.15], [9.775, 6.824, 5.992], [7.912, 6.833, 3.117], [8.176, 1.562, 6.582], [3.772, 4.125, 5.197], [0.317, 8.394, 1.46], [6.113, 4.342, 0.935], [5.287, 6.863, 6.483], [0.246, 3.692, 7.036], [2.518, 9.617, 9.358], [10.355, 1.454, 1.549], [2.319, 4.946, 0.751], [9.322, 10.229, 3.954], [1.75, 1.4, 4.5], [2.103, 6.848, 6.915]], "Zn": [[8.08, 3.013, 3.472], [5.633, 9.417, 8.987], [7.837, 9.286, 6.72], [7.26, 1.115, 1.25], [8.703, 3.617, 9.631], [6.428, 1.902, 9.092], [0.289, 3.833, 3.906], [3.346, 9.814, 1.647], [1.533, 6.232, 3.639], [4.21, 6.856, 2.931], [0.052, 9.956, 6.728], [7.466, 6.673, 9.285], [3.484, 3.813, 8.26]]}}, "run_times": ["melt and quench on the learned potential PET-MAD-S 1.6, 6 runs (99 to 101 atoms): 2,217 to 5,783 s each on 16 vCPUs (AMD EPYC, Intel Xeon).", "r²SCAN response to a field in our DFT code, 4 runs (99 to 101 atoms): 28 to 35 s each on one H100."]}